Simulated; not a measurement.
{"title": "Dissociative adsorption, on bare Co(0001): SiH₃(NiPr₂) dissociates at its bond to NiPr₂", "sort": "dissociative adsorption", "process": "Steps of this sort occur in chemical vapour and atomic layer deposition. These molecules and this surface are one of many combinations that were calculated for comparison, and need not be a working process.", "equation": "SiH₃(NiPr₂) → SiH₃* + NiPr₂*", "notation": "A star marks what is bound to the surface. NiPr₂ is diisopropylamido.", "surface": "bare Co(0001)", "molecules": ["SiH₃(NiPr₂), (diisopropylamino)silane (DIPAS)"], "series": [{"series": "on several surfaces: SiH₃(NiPr₂) dissociates at its bond to NiPr₂", "what_changes": "the surface", "here": "bare Co(0001)"}, {"series": "on bare Co(0001): SiH₃L dissociates at its bond to L", "what_changes": "the ligand L", "here": "NiPr₂"}], "method": {"slab": "The slab was cut from the bulk crystal, with 4 atomic layers. The lowest 2 are held at the bulk's places. The cell has r²SCAN+rVV10's own lattice constants. For this record DFT relaxed all but the 32 held atoms of the slab's 64 (Co₆₄), in a periodic cell of 9.85 by 9.85 Å at 120° (0.84 nm²) that is 22.5 Å high.", "dft": "Plane-wave PAW DFT in our DFT code, with a cutoff of 510 eV (around which the plane waves fade out), a 3×3 mesh of k-points shifted from Γ by 0.5 and 0.5 of a step, Gaussian smearing of 0.2 eV and a dipole correction. Each gas is one molecule in a box, at the same cutoff. Structures were converged on r²SCAN+rVV10's own forces, to 0.03 eV/Å unless a doubt says otherwise, by our optimiser, in which a learned potential only chooses the next point. Each energy is then a single point with a search for lower electronic states, magnetic ones included. That search keeps the metal's magnetic order.", "search": "Paths were searched with the potential PET-OMat (PET-OMat-S 1.0, learned from PBE with spin), with D3(BJ) added. From 3 choices of reacting atoms it relaxed 240 poses with the bonds half made, tried to climb from 5 of them to saddles, and drove the bonds from 78 other starts, and found 0 paths. The choices were of these sorts: over one Co atom; with the molecule's Si brought to a Co atom bonded to nine Co, and its N to a Co atom bonded to nine Co; with only the ligand brought to a Co atom bonded to nine Co. A second learned potential made 67 further searches for saddles and relaxed 200 poses of the adsorbed gas. A path, or another reaction altogether, may exist."}, "known_errors": ["This sort of step missed our check against measurements. Against 10 barriers from the gas to the dissociation of H₂, CH₄ and NH₃ on elemental metals, derived from experiments, r²SCAN+rVV10 was off by 0.34 eV on average (55% of their mean size), and too low in 9. Of 24 differences over 0.3 eV between those cases, r²SCAN+rVV10 had the right sign in 24, and was off by 0.26 eV (35%) on average. Most of the references are for a rigid face, where ours relaxes. That of H₂ on Ru is on the way in from the gas, where ours is a later saddle. No precursor was checked.", "In 97 random steps of this kind, searched with one potential, a second search with twice the tries found a path more than 0.1 eV lower, or one with no barrier, in 16, where barriers averaged 0.9 eV. Three slower ones hadn't ended, and neither search can find a mechanism that wasn't among its routes.", "On our structures, mostly of non-metals, VASP's single points repeated 133 of r²SCAN+rVV10's barriers to 0.008 eV on average (1% of their mean size), and 159 reaction energies to 0.012 eV (1%). A finer k-mesh moved such values by under 0.01 eV on average (under 1%), and by 0.17 eV at most.", "Energies are electronic ones, extrapolated to no smearing, with no zero-point, thermal or entropy terms and no spin–orbit coupling. They hold for this slab and coverage, and the slab's size wasn't varied for this case."], "doubts": ["Some of these results are doubtful; see the notes after them."], "reacting_bonds": {"where_the_product's_search_began": "with only the ligand brought to a Co atom bonded to nine Co", "bonds_to_break": ["Si65–N72"], "pairs_that_the_search_drew_together": ["N72–Co52"]}, "outcome": "No path for this step was found, so the barrier is unknown. One search ended thus: “The search with the potential found no path.” The product is the lowest that a separate search with the potential found, relaxed by DFT.", "values": [{"quantity": "barrier", "definition": "No path was found.", "eV": null}, {"quantity": "reaction energy", "definition": "The energy of the surface after the step less that of the reactants apart. It's negative where the step releases energy.", "eV": {"r²SCAN+rVV10": -2.21, "rev-vdW-DF2": -1.91, "RPBE": 0.21}}], "states": {"about": "All of these are r²SCAN+rVV10's, unless a key names another method. An atom's number is its place in the cell, and a bonded neighbour is any atom within about 1.3 times the sum of the covalent radii, which at a saddle can be a mere contact. Energies count from the surface before the step, with any arriving gas far away. Stiff vibrations are the harmonic ones above 1300 cm⁻¹, of the atoms around the reacting bonds alone. Atoms' moments are Hirshfeld's. Where a molecule has no bound empty level, its LUMO is a state of its box. A d band's centre is taken from 10 eV below the Fermi level to 5 eV above. The dipole is the whole cell's, and is positive where its positive end is on top.", "in_order": [{"state": "the surface before the step", "is": "a minimum", "bonded_neighbours_Å": {"Co52": "9 Co at 2.39 to 2.46"}, "bader_charges_e": {"Co52": -0.02}, "moments_muB": {"cell": 114.57, "Co52": 1.8}, "work_function_eV": 5.11, "d_band_centres_from_the_fermi_level_eV": {"Co52": -1.72}, "cell's_moment_by_method_muB": {"r²SCAN+rVV10": 114.6, "rev-vdW-DF2": 106.6, "RPBE": 107.5}, "dipole_e_Å": 0.02}, {"state": "the arriving gas", "is": "a molecule of SiC₆H₁₇N", "lengths_Å": {"Si65–N72": 1.72}, "stiff_vibrations_per_cm": [1373, 1407, 2146, 2210, 2216, 3000, 3028], "bonded_neighbours_Å": {"Si65": "H67 1.48, H68 1.48, H66 1.49, N72 1.72", "N72": "C70 1.47, C73 1.47, Si65 1.72"}, "bader_charges_e": {"Si65": 2.9, "N72": -1.54}, "homo_lumo_gap_eV": {"r²SCAN+rVV10": 4.97}}, {"state": "the surface after the step", "is": "a minimum", "energy_eV": -2.21, "lengths_Å": {"Si65–N72": 4.86, "N72–Co52": 2.03}, "stiff_vibrations_per_cm": [1393, 1408, 1487, 1536, 2170, 2655, 2671], "bonded_neighbours_Å": {"Co52": "N72 2.03, 9 Co at 2.41 to 2.55", "Si65": "H66 1.49, H67 1.67, H68 1.67, Co49 2.23, Co50 2.27, Co54 2.27", "N72": "C73 1.49, C70 1.49, Co52 2.03, Co51 2.03"}, "bader_charges_e": {"Co52": 0.21, "Si65": 1.68, "N72": -1.09, "sum over the atoms from the gas": -0.6}, "moments_muB": {"cell": 114.72, "Co52": 1.83, "Si65": -0.05, "N72": 0.09}, "work_function_eV": 3.85, "cell's_moment_by_method_muB": {"r²SCAN+rVV10": 114.7, "rev-vdW-DF2": 104.9, "RPBE": 106.1}, "dipole_e_Å": 0.61, "other_bonds_since_the_reactants": "Co49–Si65, Co50–Si65, Co50–H67, Co51–N72, Co54–Si65 and Co54–H68 formed"}]}, "structures": {"about": "Positions in Å of the reacting groups and the atoms that hold them, with the vacuum along +z. The slab is periodic in its plane, so two bonded atoms may be printed a cell apart. The minima and saddles are r²SCAN+rVV10's.", "the surface before the step": "Co49 -3.70 9.25 11.99; Co50 -4.93 11.38 11.99; Co51 -1.24 4.98 11.99; Co52 -2.47 7.11 11.99; Co54 -2.47 11.38 11.99", "the surface after the step": "Co49 -3.70 9.20 11.98; Co50 -5.00 11.41 12.06; Co51 -6.16 13.57 12.17; Co52 -2.45 7.11 12.17; Co54 -2.42 11.40 12.12; Si65 -3.75 10.55 13.75; H66 -3.79 10.29 15.22; H67 -5.05 11.59 13.69; H68 -2.46 11.62 13.75; C69 0.25 5.82 15.25; C70 -0.78 6.74 14.58; C71 -1.24 7.82 15.55; N72 -1.85 6.07 13.80; C73 -2.95 5.43 14.58; C74 -2.51 4.37 15.58; C75 -3.98 6.37 15.20; H76 -0.12 5.36 16.16; H77 0.57 5.03 14.57; H78 1.14 6.42 15.50; H79 -0.18 7.32 13.83; H80 -1.65 7.40 16.47; H81 -2.00 8.45 15.09; H82 -0.39 8.45 15.83; H83 -3.53 4.83 13.83; H84 -1.77 3.70 15.15; H85 -3.38 3.77 15.86; H86 -2.11 4.81 16.49; H87 -4.21 7.20 14.53; H88 -4.90 5.82 15.38; H89 -3.64 6.78 16.15"}, "notes_on_the_results": {"doubts": ["In the surface after the step the molecule comes within 2.3 Å of its periodic image, so the values are those of a crowded layer."]}, "run_times": ["search for the step's paths with the learned potential PET-OMat and D3(BJ), 2 runs (89 atoms): 5,237 to 6,417 s each on 16 vCPUs (AMD EPYC, Intel Xeon).", "first guesses at the step's saddles with the learned potential PET-OMat and D3(BJ), 2 runs (89 atoms): 228 to 357 s each on 16 vCPUs (AMD EPYC, Intel Xeon).", "searches for saddles and their ends with a learned potential, and not DFT, 4 runs (89 atoms): 5 to 546 s each on one shared H100.", "relaxations with a learned potential, and not DFT, 3 runs (89 atoms): 57 to 66 s each on one shared H100.", "search for the lowest product with the learned potential PET-OMat and D3(BJ) (89 atoms): 348 s on 16 vCPUs (AMD EPYC).", "checks of the proposed structures with the learned potential PET-OMat and D3(BJ) (89 atoms): 23 s on 8 vCPUs (AMD EPYC).", "r²SCAN+rVV10 relaxation in our DFT code, with the learned potential PET-OMat choosing the steps, 2 runs (64 to 89 atoms): 479 to 728 s each on 16 vCPUs (AMD EPYC, Intel Xeon).", "r²SCAN+rVV10 single point in our DFT code, with a search for lower electronic states, 2 runs (64 to 89 atoms): 328 to 431 s each on 16 vCPUs (AMD EPYC).", "r²SCAN+rVV10 relaxation of a molecule in our DFT code, with the learned potential PET-MAD choosing the steps (25 atoms): 37 s on 8 vCPUs (AMD EPYC).", "r²SCAN+rVV10 single point of a molecule in our DFT code, with a search for lower electronic states (25 atoms): 50 s on 8 vCPUs (AMD EPYC).", "rev-vdW-DF2 single point of a molecule in our DFT code, with a search for lower electronic states (25 atoms): 27 s on 8 vCPUs (AMD EPYC).", "RPBE single point of a molecule in our DFT code, with a search for lower electronic states (25 atoms): 16 s on 8 vCPUs (AMD EPYC).", "rev-vdW-DF2 single point in our DFT code, with a search for lower electronic states, 2 runs (64 to 89 atoms): 219 to 248 s each on 16 vCPUs (AMD EPYC, Intel Xeon).", "RPBE single point in our DFT code, with a search for lower electronic states, 2 runs (64 to 89 atoms): 160 to 241 s each on 16 vCPUs (AMD EPYC, Intel Xeon).", "r²SCAN+rVV10 force constants by finite differences in our DFT code, 2 runs (64 to 89 atoms): 539 to 3,055 s each on 16 vCPUs (AMD EPYC).", "r²SCAN+rVV10 force constants by finite differences in our DFT code (25 atoms): 372 s on 8 vCPUs (AMD EPYC)."]}